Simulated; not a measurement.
{"formula": "Cu2VTe3", "space_group": "C2/m", "property": "orbital make-up of the electronic states", "method": {"name": "r²SCAN, with Löwdin's projections of the states", "program": "our DFT code", "known_error": "In our tests on 61 crystals, our DFT code and VASP agreed within 0.05 eV on a centre and 1 point on a share nine times in ten, but another choice of orbitals often changes a share by 10 to 60% of itself, and typically moves a centre by 0.1 eV, or by 0.3 for an early metal's d and 0.7 for a metal's p."}, "notes": ["Our DFT code projects the states on free atoms' orbitals, made orthogonal by Löwdin's method, and our own script averages over energy, so counts and shares are approximate.", "A shell's centre is the mean energy of the middle 80% of its filled states, over all its element's atoms, and its marks are the means around their 10% and 90% points. Its count includes its share of the bonds, so a formally empty shell has one too.", "Energies are from the Fermi level, and states are counted down to −12 eV, or −17 for V 3d, Te 5s and Te 5p. A shell may have gaps between its marks, so its centre is a mean and needn't be a level. Weight in a distant band can pull a mark far out, and the centre too.", "Densities of states are of both spins, and are converged to about 5%, except beside narrow peaks and in dips. Those at the Fermi level are averaged over about 0.1 eV, so beside a steep edge they take in its tail.", "The rest of the states lies in shells that aren't named, such as most elements' outer s, or in no orbital, as between the atoms. Most metals' empty p shells aren't projected on, so their neighbours' counts and shares take in part of that weight.", "These states are calculated without spin–orbit coupling, which would split Te 5p.", "The remaining notes are on the crystal's structure and ground state.", "r²SCAN can give a metal moments that are too large, or that the real one lacks, and can choose the wrong order."], "caution": "The crystal's structure or ground state is in some doubt; see the notes after the results.", "structure": {"cell": {"a": 19.845, "b": 3.979, "c": 7.095, "beta": 96.87}, "sites": [["Cu", "4i", 0.0448, 0, 0.1544], ["Cu", "4i", 0.2856, 0, 0.576], ["V", "4i", 0.3495, 0, 0.9426], ["Te", "4i", 0.0868, 0, 0.8342], ["Te", "4i", 0.2485, 0, 0.2102], ["Te", "4i", 0.4157, 0, 0.6361]], "relaxed_in": "r²SCAN", "starting_structure": "a calculated one from the Alexandria database"}, "values": {"filled_shells": {"Cu 3d": {"electrons_per_atom": 9.8, "centre_eV": -2.86, "lower_mark_eV": -4.0, "upper_mark_eV": -1.5}, "V 3d": {"electrons_per_atom": 3.9, "centre_eV": -1.5, "lower_mark_eV": -4.0, "upper_mark_eV": -0.4}, "Te 5s": {"electrons_per_atom": 1.8, "centre_eV": -11.46, "lower_mark_eV": -12.3, "upper_mark_eV": -7.6}, "Te 5p": {"electrons_per_atom": 4.5, "centre_eV": -3.02, "lower_mark_eV": -5.2, "upper_mark_eV": -0.8}}, "states_at_the_fermi_level_per_eV_per_atom": 0.29, "mean_states_per_eV_per_atom_in_ranges_from_the_fermi_level": {"−1.5 to 0 eV": 0.82, "−0.3 to 0 eV": 0.42, "0 to 0.3 eV": 0.3, "0 to 1.5 eV": 0.29}, "shares_at_the_fermi_level_percent": {"Te 5p": 53, "V 3d": 26, "Cu 3d": 16, "Te 5s": 1, "the rest": 4}, "states_at_the_fermi_level_per_eV_per_atom_of_its_element": {"Cu 3d": 0.14, "V 3d": 0.45, "Te 5s": 0.007, "Te 5p": 0.31}}, "ground_state": {"method": "r²SCAN", "program": "our DFT code", "energy_above_hull_meV_per_atom": 35, "magnetic_order": "ferromagnetic", "kind_of_order_is_decided_in_this_method": false}, "notes_on_the_results": {"notes": ["Within 1.5 eV of the Fermi level the density of states, per eV and atom and averaged over about 0.1 eV, is highest (1.21) at the lower end of that range. Within 1.5 eV of the Fermi level it is lowest (0.25) at +0.55 eV.", "The remaining notes are on the crystal's structure and ground state.", "The magnetic order is undecided, since the lowest states are too close to rank with confidence."]}, "run_times": {"this_property": ["Our DFT code, r²SCAN single point with density of states (12 atoms, 405 k-points, 2,890-point k-mesh for the density of states, spin-polarised): 8.8 min on 16 vCPUs (Intel Xeon)."]}}